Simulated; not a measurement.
{"formula": "AlN", "space_group": "Fm-3m", "property": "point defect", "of": {"defect": "Ni on Al's site"}, "method": {"name": "HSE06 supercell at one k-point, with the atoms held where r²SCAN left them after a search in PBEsol, and corrected for its size", "program": "VASP 6.6.1, with our DFT code for the band gap and the permittivities, and pydefect 0.10.1 for the correction", "known_error": "Twelve levels of V to Ni in five semiconductors, none an oxide or halide, lay 0.2 eV too near the valence band on average and up to 0.75."}, "notes": ["VASP then ran HSE06 on five of the defect's structures and on the perfect cell, with the atoms held. Those are the states that were stable in r²SCAN or might become so, with any other spin that lay lowest in PBEsol but that neither of the two could hold, and the hybrid hasn't tested any other charge. The valence-band top is the perfect cell's highest level, moved by r²SCAN's step from its k-point to the true top, and the gap of 6.1 eV is HSE06's by our DFT code.", "Only the nearest neighbours are listed, so longer bonds may be left out.", "The remaining notes are on the crystal's structure and ground state.", "A real form can lie above another if it is made at high pressure or temperature. DFT can also misrank two forms, as r²SCAN puts rutile above anatase, and hcp Co above bcc.", "The gap in r²SCAN is typically 20 to 30% too narrow, by our tests."], "caution": "Some of these results are doubtful; see the notes after them.", "values": {"host_band_gap_eV": 6.06, "stable_charges": [1, 0, -1, -2, -3], "transition_levels": [{"charges": "+1/0", "above_valence_band_eV": 0.75, "below_conduction_band_eV": 5.31}, {"charges": "0/-1", "above_valence_band_eV": 0.95, "below_conduction_band_eV": 5.11}, {"charges": "-1/-2", "above_valence_band_eV": 4.39, "below_conduction_band_eV": 1.67}, {"charges": "-2/-3", "above_valence_band_eV": 5.91, "below_conduction_band_eV": 0.15}]}, "structure": {"cell": {"a": 4.038}, "sites": [["Al", "4a", 0, 0, 0], ["N", "4b", 0.5, 0.5, 0.5]], "relaxed_in": "r²SCAN", "starting_structure": "a calculated one from the Materials Project"}, "ground_state": {"method": "r²SCAN", "program": "our DFT code", "energy_above_hull_meV_per_atom": 169, "magnetic_order": "none"}, "notes_on_the_results": {"notes": ["Charges from +1 to −3 were calculated, in a supercell of 78 atoms whose images lie 9.5 Å apart. There, at one mean-value k-point, away from Γ, VASP relaxed 21 defect structures with PBEsol, and then, with r²SCAN, the best at each charge that the defect held. A relaxation stops, often at its first step in the second functional, once it is predicted to gain under 4 meV more in the first or 8 meV in the second, and that gain is counted. One that runs out of steps may have up to 50 meV left. The size correction (after Kumagai and Oba) uses a static permittivity of 17.9.", "As the Fermi level rises through the gap, the defect's charge goes from +1 to 0, then −1, then −2, then −3. (+1/0) lies 0.75 eV above the valence-band top and 5.31 eV below the conduction-band bottom. (0/−1) lies 0.95 eV above the valence-band top and 5.11 eV below the conduction-band bottom. (−1/−2) lies 4.39 eV above the valence-band top and 1.67 eV below the conduction-band bottom. (−2/−3) lies 5.91 eV above the valence-band top and 0.15 eV below the conduction-band bottom.", "Counting from the valence-band top, the study from r²SCAN's energies, in the same gap, has (+1/0) at 1.33 eV; (0/−1) at 1.54 eV; (−1/−2) at 4.60 eV; (−2/−3) at 5.57 eV.", "At a charge of −1, with two unpaired electrons and 82% of the atoms' spin on one Ni, it has 6 N at 2.10 Å, where Al had 6 N at 2.02 Å. At a charge of −2, with one unpaired electron and 90% of the atoms' spin on one Ni, it has 6 N at 2.10 to 2.18 Å, where Al had 6 N at 2.02 Å. At a charge of 0, with one unpaired electron and 75% of the atoms' spin on one Ni, it has 6 N at 1.98 to 2.08 Å, where Al had 6 N at 2.02 Å. At a charge of −3, it has 4 N at 1.91 to 2.30 Å and 1 Al at 2.22 Å, where Al had 6 N at 2.02 Å (of which 2 N are now 2.63 Å away), and lies 0.6 Å off the site. At a charge of +1, it has 6 N at 1.99 Å, where Al had 6 N at 2.02 Å.", "Where Ni has a partly filled d or f shell, its levels are less sure, since its structures and spins come from semilocal functionals, and a hybrid too can misplace such a shell. That near the conduction-band bottom, and at so high a charge, (−2/−3) may not lie in the gap at all, given the error of the correction for the cell's size.", "The charge 0 is stable by only 0.10 eV, which is within this method's error, so it may not be stable at all. HSE06 often makes so wide a gap too narrow, by a few tenths of an eV or, in the widest, by over 2 eV, so levels may lie further from one edge or both than is given, and one just inside the true gap may be missed.", "The remaining notes are on the crystal's structure and ground state.", "The crystal lies 169 meV per atom above another structure of this formula, a measured one (COD 9008860) in space group P6_3mc."]}, "run_times": {"this_property": ["Our DFT code, r²SCAN single point (2 atoms, 8×8×8 k-mesh): 4 s on 4 vCPUs (Intel Xeon).", "Our DFT code, HSE06 single point with band energies (2 atoms, 7×7×7 k-mesh, bands at 1 k-point): 4 s on 16 vCPUs (AMD EPYC).", "Our DFT code, r²SCAN single point with band energies (2 atoms, 10×10×10 k-mesh, bands at 4 k-points): 2 s on 4 vCPUs (AMD EPYC).", "Our DFT code, r²SCAN DFPT Γ-point phonons, permittivity and Born charges with their ground state (2 atoms, 8×8×8 k-mesh, further k-points of its own for the field's response): 5 s on 4 vCPUs (AMD EPYC).", "pydefect, finite-size charge corrections, 26 runs: 2 to 3 s each on 4 vCPUs, summing to 65 s.", "Its runs, timed or not, include those on the perfect crystal, and the semilocal search for the defect's structures."]}}